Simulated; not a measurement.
{"formula": "IrPdB", "space_group": "Fdd2", "property": "optical response and colour of a metal", "method": {"name": "r²SCAN", "program": "dft", "known_error": "In our tests on 21 metals, its reflectance near 633 nm missed the measured one by 4 percentage points in the median, but by 19 to 28 in copper, TiN and AuAl₂, and in an earlier test by 38 in VN."}, "notes": ["The spectrum is that of independent particles, without local fields or spin–orbit coupling. The free electrons' damping isn't calculated, but taken as 0.1 eV. The transitions between bands are smeared by 0.1 eV, and their lifetimes, which would smooth peaks and dips, are left out.", "A reflectance is a flat surface's at normal incidence, and the colour is that of its mirror reflection in daylight. They and ε are means over polarisations. The film is free-standing and has that mean ε, and the sunlight is AM1.5G. The sphere is far smaller than the wavelength, and a value for a range is a mean over photon energy.", "The lowest plasmon is taken as the first energy at which ε₁ rises through zero with an ε₂ under 2, or under 5 if that zero is sharp."], "values": {"unscreened_plasma_energy_of_free_electrons_eV": 3.34, "least_unscreened_plasma_energy_over_polarisations_eV": 2.73, "polarisation_of_plasmon_and_onset": "along a", "lowest_plasmon_eV": null, "interband_onset_eV": null, "reflectance_percent": {"450 nm": 49, "550 nm": 49, "633 nm": 52, "650 nm": 53}, "permittivity_at_633_nm": {"ε1": -0.56, "ε2": 18}, "interband_ε2": {"0.5 eV": 98, "0.75 eV": 69, "1 eV": 41, "1.25 eV": 29, "1.5 eV": 23, "2 eV": 17, "3 eV": 12, "5 eV": 8.8}, "plasmonic_quality_−ε1/ε2_at_633_nm": 0.03, "colour_CIELAB": {"L*": 76, "a*": 1, "b*": 1, "C*": 1}, "sunlight_absorbed_by_an_opaque_piece_percent": 42, "daylight_through_a_10_nm_film_percent": 26, "width_of_hyperbolic_range_eV": 0.0, "absorption_of_a_small_sphere_in_water_um2_per_um3": {"400 to 700 nm": 16, "700 to 1350 nm": 5.4}, "mean_interband_ε2_from_800_to_2500_nm": 48}, "structure": {"cell": {"a": 8.793, "b": 10.174, "c": 6.645}, "sites": [["Ir", "16b", 0.0121, 0.1328, 0], ["Pd", "16b", 0.0878, 0.1148, 0.5909], ["B", "16b", 0.0604, 0.236, 0.2679]], "relaxed_in": "r²SCAN", "starting_structure": "a measured one from the Crystallography Open Database"}, "ground_state": {"method": "r²SCAN", "program": "dft", "energy_above_hull_meV_per_atom": 0, "magnetic_order": "none"}, "notes_on_the_results": {"notes": ["The free electrons' plasma energy is 3.34 eV (3.7 along a, 2.7 along b and 3.5 along c). The plasmon is given for light polarised along a, where the crystal conducts best. That polarisation's ε₁ first rises through zero at 1.93 eV, but with an ε₂ of 17 that is too damped to count as a plasmon. That polarisation has no plasmon up to 24 eV.", "For light polarised along a, the ε₂ of the transitions between bands is already over 1 at 0.3 eV, the lowest energy that is looked at, so no onset is given.", "At 633 nm, by axis, ε is 0.32 + 17i along a, −0.77 + 19i along b and −1.2 + 17i along c. Depending on the polarisation, it reflects 50% along a, 54% along b and 52% along c, a contrast of 3 points by the unrounded values.", "The absorption of a small sphere of it in water has no strong, clear peak between 0.5 and 5 eV, but rises to 47 μm² per μm³ by 5 eV. The sphere's plasmon needs ε₁ near −3.5 and a small ε₂.", "From 5.51 eV to 6.34 eV, ε₁ is negative for one polarisation and positive for another, and that is the widest of several such stretches. But to count as hyperbolic it has to be larger in size than ε₂ in both, and no such range is 0.05 eV wide. Within that stretch it comes nearest at 5.76 eV, where ε is −0.79 + 8.6i along a, 0.98 + 9.1i along b and 0.75 + 7.6i along c."]}, "run_times": {"this_property": ["r²SCAN single point with independent-particle optics (12 atoms, 8×8×8 k-mesh, 88 empty bands): 45 min on 4 vCPUs (Intel Xeon)."]}}